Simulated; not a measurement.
{"property": "XPS core-level shifts at a defect", "host": "α-quartz SiO₂", "formula": "SiO2", "space_group": "P3_221", "defect": "P on a site of Si next to S on a site of O", "symbol": "P_Si–S_O(+1)", "charge": 1, "series": ["Core-level shifts of S in α-quartz SiO₂", "Core-level shifts of P in α-quartz SiO₂", "Core-level shifts of the host's atoms around a guest on a site of Si next to S on a site of O in α-quartz SiO₂"], "method": "Every value is calculated by DFT, and not measured, in the plane-wave PAW program VASP 6.6.1. The cell has 144 sites, on a lattice from r²SCAN in our DFT code, with one mean-value k-point, a cutoff of 410 eV and the PAW files O, P_GW, S_GW and Si_GW. The start is the lowest state of this charge in an earlier search of many sites, shapes and spins, in r²SCAN and HSE06. Its relaxation is in the meta-GGA r²SCAN, as a closed shell. That state's bonds, charges and core levels are used to choose at most three atoms, within 5.5 Å of the defect. On that structure, r²SCAN, the screened hybrid HSE06 and the GGA PBEsol give each one's binding energy as the difference of two total energies (ΔSCF), without and with a whole core hole. Its electron leaves the cell, the valence electrons relax, and the atoms and the other core electrons are held. The hole has no spin, and there is no spin–orbit coupling. Such an energy holds a constant of the PAW file, so only its shift is given, from a reference in the same supercell. Our own code aligns each cell with the perfect one by its far atoms' core levels, and takes out the potential of a charged defect's images, as Kumagai and Oba's point charges (Phys. Rev. B 89, 195205) in the crystal's calculated static permittivity. Bader charges are from critic2, with the smooth valence density summed in the whole density's basins, so they can differ from all-electron ones. The warm-ups start from neutral atoms' density, which in a charged cell draws a harmless warning from VASP's mixer (BRMIX).", "definitions": "A positive shift is to a higher binding energy. It's that between two peaks of one sample, with one Fermi level, in the limit of few defects. A defect that moves the Fermi level also moves all the peaks together, which isn't counted. A charged defect's own potential is counted, with no screening by free carriers or by a nearby defect of the other sign. The initial-state part is from the Kohn–Sham core level in the ground state, and the screening part is the rest, which is negative where the electrons screen the hole better than at the reference. The final state is the one that an SCF with a closed shell reached, and there are no satellites, widths or intensities. Few atoms lie beside a dilute defect, so a shift doesn't show that its peak could be seen. A small v is a vacancy.", "lab_check": "This method missed its lab check, whose mark was a mean miss of 25%. On 36 shifts of a host's atom with one or two known bonds changed, r²SCAN's mean miss was 0.63 eV, or 56% of the measured shifts' mean size (59% in HSE06 and 52% in PBEsol). Of the 34 that were measured at 0.3 eV or more, it gave 33 the right sign and 1 almost no shift, but it gave the smaller shift of Si–H in silicon the wrong sign. All are lines of O, C, Si, Ge or As, so no metal's line was checked, and none was measured at a lone defect in a bulk crystal. They are of the same bond at a surface, at an interface or in a film, where its strain, screening and charge differ. Our shift was too large in 13 of the 14 where our defect was charged (mostly O–H), and too small in 15 of the 22 where it was neutral. On 6 shifts between two forms of a guest, mostly in heavily doped or implanted samples, r²SCAN's mean miss was 2.55 eV (89%), with every sign right. Most of that miss is from two shifts in SiO₂ between forms of opposite charge, which it made about 2.5 times too large.", "known_error": "In our tests in r²SCAN, a cell about twice as large moved 35 shifts at 16 charged defects by a mean 0.02 eV (1.5% of their mean size) and at most 0.08, and 12 shifts at 6 neutral ones by a mean 0.04 eV (6%) and at most 0.15, at a deep defect in silicon. A cutoff of 600 eV with harder PAW files for the light elements moved 20 shifts by a mean 0.01 eV (0.7%). Like atoms' core levels in the perfect cells differ by up to 0.04 eV, and mostly by under 0.01, so a shift of under 0.1 eV means little. Searching 61 defects again, with three times the random moves, found a lower state at 7 of their 183 stable charges (4%).", "notes": ["In our tests on a few gas molecules, the frozen core of this PAW file for S made S 2p shifts about 6% larger than all-electron ΔSCF's in PySCF.", "In our tests on a few gas molecules, the frozen core of this PAW file for P made P 2p shifts about 8% larger than all-electron ΔSCF's in PySCF."], "lines": [{"line": "S 2p", "atom": "S1", "which": "the defect's own S", "neighbours_in_r²SCAN": "1 P at 2.00 Å and 1 Si at 2.13 Å", "Bader_charge_in_r²SCAN_e": -0.98, "against": "the line of S_O(0) in the same crystal", "shift_eV": {"r²SCAN": 1.98, "HSE06": 2.01, "PBEsol": 1.9}, "agreement_between_methods": "The three methods agree on the sign. They span 0.11 eV, or 6% of their mean size.", "parts_in_r²SCAN_eV": {"initial_state": 2.01, "screening": -0.03}, "alignment_and_images_included_in_r²SCAN_eV": 0.73, "reference_sites_in_r²SCAN": [{"neighbours": "2 Si at 2.07 to 2.08 Å", "Bader_charge_e": -1.39}]}, {"line": "P 2p", "atom": "P2", "which": "the defect's own P", "neighbours_in_r²SCAN": "3 O at 1.53 to 1.55 Å and 1 S at 2.00 Å", "Bader_charge_in_r²SCAN_e": 3.3, "against": "the line of P_Si(+1) in the same crystal", "shift_eV": {"r²SCAN": -0.85, "HSE06": -0.82, "PBEsol": -0.8}, "agreement_between_methods": "The three methods agree on the sign. They span 0.05 eV, or 6% of their mean size.", "parts_in_r²SCAN_eV": {"initial_state": -0.4, "screening": -0.45}, "alignment_and_images_included_in_r²SCAN_eV": 0.07, "reference_sites_in_r²SCAN": [{"neighbours": "4 O at 1.53 Å", "Bader_charge_e": 3.82}]}, {"line": "O 1s", "atom": "O3", "which": "the O whose bonds the defect changes most, or one of several such, which is on or near a site of its own, 1.5 Å from the nearest part of the defect", "neighbours_in_r²SCAN": "1 P at 1.53 Å and 1 Si at 1.69 Å", "Bader_charge_in_r²SCAN_e": -1.57, "against": "the line of O in the perfect crystal", "shift_eV": {"r²SCAN": 2.27, "HSE06": 2.29, "PBEsol": 2.19}, "agreement_between_methods": "The three methods agree on the sign. They span 0.10 eV, or 4% of their mean size.", "parts_in_r²SCAN_eV": {"initial_state": 2.49, "screening": -0.22}, "alignment_and_images_included_in_r²SCAN_eV": 0.78, "reference_sites_in_r²SCAN": [{"neighbours": "2 Si at 1.61 to 1.62 Å", "Bader_charge_e": -1.62}]}], "structure_in_r²SCAN": {"shape": "One S lies 0.64 Å from a 2-fold site of O, with 1 P at 2.00 Å and 1 Si at 2.13 Å. One P lies on a 4-fold site of Si, with 3 O at 1.53 to 1.55 Å and 1 S at 2.00 Å. Those two atoms are 2.00 Å apart.", "largest_force_eV_per_Å": 0.02, "triplet_above_the_closed_shell_at_this_structure_and_k_point_eV": 5.65, "nearest_and_most_shifted_atoms": {"columns": "atom, x, y and z (Å from the defect's middle), Bader charge (e), and initial-state shift (eV; O 1s, P 2p, S 2p and Si 2p) from its own site in the perfect crystal, or for one of the defect's own atoms from its reference", "rows": ["S1 -0.517 -0.556 0.647 -0.98 +2.01", "P2 0.517 0.557 -0.647 +3.30 -0.40", "O3 -0.108 1.885 -1.093 -1.57 +2.49", "O4 1.892 0.844 -0.007 -1.57 +2.37", "O5 0.692 -0.316 -1.911 -1.57 +2.29", "Si6 -2.328 0.362 1.296 +3.13 +1.13", "O7 -2.967 -0.980 1.886 -1.61 +0.92", "O8 -0.662 -3.522 0.151 -1.62 +0.63", "Si9 1.499 -1.679 -2.441 +3.23 +1.27", "Si10 2.863 0.315 1.271 +3.23 +1.32", "Si11 -1.082 2.547 -2.304 +3.23 +1.34", "O12 -3.140 0.941 0.046 -1.61 +1.00", "O13 2.295 -1.052 1.883 -1.61 +0.98", "O14 -2.085 1.462 2.423 -1.61 +1.01", "O15 0.498 -2.890 2.451 -1.62 +0.69", "O16 0.464 -0.598 3.748 -1.62 +0.62", "O17 2.278 -2.267 -1.165 -1.61 +1.06"]}, "references": {"P_Si(+1)": "One P lies on a 4-fold site of Si, with 4 O at 1.53 Å.", "S_O(0)": "One S lies 0.62 Å from a 2-fold site of O, with 2 Si at 2.07 to 2.08 Å."}, "primitive_cell_Å": ["4.9192 0.0000 0.0000", "-2.4596 4.2602 0.0000", "0.0000 0.0000 5.4160"], "supercell_matrix": [[-2, 1, 0], [-2, -3, 0], [2, 1, 2]], "nearest_image_Å": 13}, "run_times": ["r²SCAN relaxation in VASP, with core levels and a triplet's single point, 2 runs (144 atoms): 1,312 to 1,384 s each on 16 vCPUs (AMD EPYC).", "r²SCAN relaxation of the perfect cell in VASP, with core levels and Bader charges (144 atoms): 271 s on 16 vCPUs (Intel Xeon).", "r²SCAN relaxation in VASP, with core levels, a triplet's single point and Bader charges (144 atoms): 1,030 s on 16 vCPUs (AMD EPYC).", "r²SCAN single point in VASP, and its Bader charges in critic2, 4 runs (144 atoms): 183 to 197 s each on 16 vCPUs (AMD EPYC, Intel Xeon).", "r²SCAN single points without a core hole and with each, in VASP, from a semilocal warm-up, 4 runs (144 atoms): 248 to 620 s each on 16 vCPUs (AMD EPYC).", "HSE06 single point without a core hole, in VASP, from a semilocal warm-up, 4 runs (144 atoms): 470 to 957 s each on 16 vCPUs (AMD EPYC).", "HSE06 single point with a core hole, in VASP, from a semilocal warm-up, 6 runs (144 atoms): 463 to 1,085 s each on 16 vCPUs (AMD EPYC, Intel Xeon).", "PBEsol single points without a core hole and with each, in VASP, from a semilocal warm-up, 4 runs (144 atoms): 157 to 728 s each on 16 vCPUs (AMD EPYC).", "PBEsol single point without a core hole, in VASP, from a semilocal warm-up (144 atoms): 74 s on 16 vCPUs (Intel Xeon)."]}